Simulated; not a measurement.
{"formula": "FePt", "space_group": "P4/mmm", "property": "sound speeds, the Debye temperature, and rough estimates of the thermal conductivity", "method": {"name": "Christoffel's equation for sound, starting from the crystal as relaxed in r²SCAN", "program": "VASP 6.6.1", "run_in": "r²SCAN", "by_quantity": ["Debye temperature, longitudinal speed of sound, transverse speed of sound: r²SCAN, from the elastic constants"], "in_general": "The elastic constants, from strained cells in the ground state's own method, give the speeds and the Debye temperature. Cahill's model gives the conductivity of a glass, and Slack's formula a rough one for the crystal, with no scattering calculated and the anharmonicity guessed from Poisson's ratio. In our test on 51 measured crystals, with r²SCAN's elastic constants, Slack's was typically off by a factor of 2.6, either way. The ground state's own program gives the stresses. Our own scripts fit the elastic constants to them, and apply the published formulas."}, "structure": {"cell": {"a": 2.733, "c": 3.725}, "sites": [["Fe", "1a", 0, 0, 0], ["Pt", "1d", 0.5, 0.5, 0.5]], "relaxed_in": "r²SCAN", "starting_structure": "a measured one from the Crystallography Open Database"}, "values": {"longitudinal_sound_speed_of_a_polycrystal_in_km/s": 4.71, "shear_sound_speed_of_a_polycrystal_in_km/s": 2.41, "Debye_mean_of_the_sound_speeds_in_km/s": 2.67, "highest_sound_speed_in_any_direction_in_km/s": 5.08, "lowest_sound_speed_in_any_direction_in_km/s": 1.74, "acoustic_impedance_of_a_polycrystal_in_MRayl": 70.5, "Debye_temperature_from_the_elastic_constants_in_K": 331, "least_lattice_thermal_conductivity_at_300_K_by_Cahill's_model_in_W/(m_K)": 0.84, "lattice_thermal_conductivity_at_300_K_by_Slack's_formula_in_W/(m_K)": null}, "notes_on_the_results": {"notes": ["Sound, from the elastic constants by VASP's r²SCAN: in a polycrystal 4.71 km/s lengthwise and 2.41 in shear, from a bulk modulus of 216 GPa, a shear modulus of 87.1 GPa and a density of 14.98 g/cm³. Its acoustic impedance is 70.5 MRayl.", "The three waves' speeds in km/s are 5.08, 2.60 and 1.74 along a; 4.60, 2.60 and 2.60 along c. Over all directions they range from 1.74 to 5.08.", "Debye temperature: 331 K, from a mean speed of 2.67 km/s, which is over the single crystal's directions and weights the slowest waves most.", "Cahill's model gives 0.84 W/(m K) at 300 K for the conductivity that its lattice would have as a glass, which is roughly the least that it could have.", "In r²SCAN it is a metal, whose electrons carry and scatter heat, so Slack's estimate is left out."]}, "run_times": {"this_calculation": ["The learned potential PET-OMat, finite-difference Hessian to precondition DFT's relaxation, 5 runs (2 atoms): 1 s each on 4 vCPUs (AMD EPYC), summing to 5 s.", "VASP, r²SCAN relaxation in a fixed cell for the elastic constants, 5 runs (2 atoms, 19,800 k-points, spin-polarised, 1 step): 6.2 min to 2.2 h each on 32 vCPUs (AMD EPYC), summing to 3.9 h.", "Together these used 125 vCPU-hours."]}}